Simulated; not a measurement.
{"fragment": "EtCpH", "formula": "C7H10", "abbreviations": {"EtCpH": "1-ethylcyclopentadiene, C7H10"}, "face": "Ir(100)", "about": "Part of a network of reactions for the thermal atomic layer deposition of Ir on itself. The slab was cut from the crystal at rev-vdW-DF2's lattice (a = 3.859 Å), and is 7.7 Å thick, with its lowest 60% of atoms held. In rev-vdW-DF2 its surface energy is 22% above that of the lowest face that was tried, (111). In rev-vdW-DF2's tests of this slab with Cl, CO and an adatom, a finer k-mesh than the energies' moved an energy of adsorption by up to 0.009 eV (0.5%), a wider cell (where the site was the same) by 0.02 eV (0.9%), and more held layers by 0.06 eV (3.3%), where the percentages are of those energies' mean size. This face is as it was cut. A real clean Ir(100) takes on a denser, nearly hexagonal top layer, which many adsorbates undo, and which wasn't calculated.", "method": "Plane-wave PAW DFT. rev-vdW-DF2 made the structures and vibrations, from starts that learned potentials proposed, and r²SCAN+rVV10, optB88-vdW and RPBE are single points on those structures. optB88-vdW is close kin to rev-vdW-DF2, so their agreement shows little, and RPBE has no dispersion, so it binds large fragments too weakly. A star marks what is adsorbed. Each fragment is alone in its cell on a clean face, where a film that grows is crowded and rough. Energies are electronic, with no zero-point energy unless they say so. The slab is Ir80, with its lowest 48 atoms held, in a cell of 1.19 nm² by 25 Å, with a dipole correction. Its k-mesh is 2×2 shifted for structures and 3×3 shifted for energies, which are extrapolated from a Gaussian smearing of 0.2 eV. Each energy had a search for lower electronic states. rev-vdW-DF2's also tested for a magnet, and the other methods have spin only where it found one. Free molecules and solids were relaxed in rev-vdW-DF2 too, in cells and meshes of their own, and each method has one cutoff for them and the slab. Atoms count as bonded within 1.22 times the sum of their covalent radii plus 0.1 Å, and hollows of different stacking aren't told apart. Wavenumbers are with the slab held still, so by the reduced mass the stretch of a bond to one of its atoms is too low, by up to about half where that atom is much the lighter.", "search": "The learned potential PET-MAD relaxed 112 starts, which were made by docking it at random sites. It then tried 96 changes to the lowest. Another learned potential relaxed 144 more starts. DFT relaxed 5 of the proposed structures.", "known_errors": ["Against 9 binding energies of H, O and small molecules on Ru, Rh and Ir, derived from measurements, the mean absolute error was 0.33 eV (29% of the mean size) in rev-vdW-DF2, 0.49 (43%) in r²SCAN+rVV10, 0.33 (29%) in optB88-vdW and 0.29 (25%) in RPBE. In rev-vdW-DF2, all of them were too strong. RPBE's error is mostly that of NH₃ and two alkanes, which it binds too weakly or not at all. In rev-vdW-DF2, 7 differences between them of over 0.2 eV (0.61 on average) were 25% off, and 100% had the right sign. So rev-vdW-DF2 missed our pass mark (0.2 eV and 25%, with differences under 50% off and 85% right in sign). Trends between faces are barely tested. No measured case had a halogen, a precursor or a large ligand, or was on Mo or a compound.", "A random 75 early fragments were searched again, about three times as hard and from another seed. In rev-vdW-DF2 that found a state over 0.1 eV lower (3% of a mean formation energy) in 6 of them, by at most 0.8 eV. The larger ones among them had had about 50 to 65 starts on PET-MAD, where later ones have 112."], "first_starts_that_became_something_else_on_PET-MAD": {"cyclo[C(CH2CH3)CH2CHCCH]* + H*": 6, "cyclo[C(CH2CH3)CH2CCHCH]* + H*": 5, "cyclo[C(CH2CH3)CCHCHCH2]* + H*": 2, "cyclo[C(CH2CH3)CH2CCCH]* + 2 H*": 2, "others": 1}, "adsorption_energy_eV": {"reaction": "EtCpH(g) → EtCpH*", "rev-vdW-DF2": -3.14, "r²SCAN+rVV10": -3.57, "optB88-vdW": -3.03, "RPBE": -1.29, "range": "2.28 eV, 83% of their mean size (0.54 eV without RPBE)", "signs": "agree"}, "formation_energy_eV": {"reaction": "7 CH4(g) → EtCpH* + 9 H2(g)", "rev-vdW-DF2": 3.96, "r²SCAN+rVV10": 4.46, "optB88-vdW": 4.05, "RPBE": 6.66, "range": "2.70 eV, 56% of their mean size (0.50 eV without RPBE)", "signs": "agree"}, "desorption": {"about": "Whole, by detailed balance with an ideal gas, assuming that every collision sticks with no barrier, on 15 sites a nm². It may react sooner. The adsorbate's atoms vibrate harmonically on a rigid slab, with imaginary modes and those under 50 cm⁻¹ raised to that, which understates the entropy of what is loosely bound.", "°C": [200, 300, 400], "rev-vdW-DF2_zero_point_change_on_adsorbing_eV": -0.01, "free_energy_of_adsorption_at_10_Pa_eV": {"rev-vdW-DF2": [-1.67, -1.37, -1.06], "r²SCAN+rVV10": [-2.1, -1.79, -1.48], "optB88-vdW": [-1.56, -1.25, -0.95], "RPBE": [0.18, 0.49, 0.79]}, "log10_rate_constant_per_s": {"rev-vdW-DF2": [-13.9, -8.1, -4.1], "r²SCAN+rVV10": [-18.4, -11.9, -7.3], "optB88-vdW": [-12.7, -7.1, -3.2], "RPBE": [5.8, 8.2, 9.8], "range": [24.2, 20.1, 17.1], "range_without_RPBE": [5.7, 4.8, 4.1]}}, "in_rev-vdW-DF2": {"bonded": "C to 1 Ir (×4)", "bonds_to_the_slab_Å": {"C8–Ir(s)": [2.17], "C9–Ir(s)": [2.16], "C11–Ir(s)": [2.16], "C13–Ir(s)": [2.14]}, "own_bonds_Å": {"C1–C5": 1.53, "C5–C8": 1.52, "C8–C9": 1.52, "C9–C11": 1.5, "C11–C13": 1.5, "C8–C15": 1.54, "C13–C15": 1.52}, "bader_charge_e": -0.17, "bader_charges_e": {"C1": 0.02, "C5": 0.04, "C8": -0.08, "C9": -0.11, "C11": -0.11, "C13": -0.1, "C15": 0.04}, "work_function_eV": {"clean": 5.81, "with_it": 4.95}, "d_band_centre_of_the_bonded_atoms_when_clean_eV": -2.02, "largest_move_of_a_slab_atom_Å": 0.06, "wavenumbers_cm-1": "73 106 124 140 164 234 256 301 369 416 450 522 577 620 707 737 784 835 887 899 907 933 944 976 1004 1016 1045 1072 1116 1129 1191 1199 1224 1238 1274 1299 1355 1391 1408 1431 1439 2809 2827 2871 2901 2956 2974 2979 2982 3007 3012", "poses_and_their_eV_above_it_on_the_structures_mesh": [["C to 1 Ir (×4)", 0.0], ["C to 1 Ir (×4)", 0.04], ["C to 1 Ir (×4)", 0.14], ["C to 1 Ir (×2); C to 2 Ir (×2)", 0.28], ["C to 1 Ir (×2); C to 2 Ir (×2)", 0.33]], "structure_Å": "C1 0.00 0.00 3.36; H2 0.41 0.78 4.01; H3 0.65 -0.07 2.47; H4 0.06 -0.96 3.89; C5 -1.44 0.30 2.96; H6 -2.05 0.40 3.88; H7 -1.88 -0.56 2.41; C8 -1.66 1.58 2.16; C9 -3.11 2.01 1.99; H10 -3.84 1.51 2.65; C11 -3.14 3.51 1.99; H12 -3.88 3.98 2.65; C13 -1.71 3.97 2.09; H14 -1.58 4.96 2.55; C15 -0.95 2.82 2.71; H16 0.14 2.84 2.54; H17 -1.11 2.84 3.82; Ir(s) -1.13 1.41 0.06; Ir(s) -3.83 1.43 0.04; Ir(s) -3.83 4.14 0.04; Ir(s) -1.13 4.17 0.04"}, "run_times": ["a search for a fragment's poses with the learned potential PET-MAD (97 atoms): 1,321 s on 16 vCPUs (Intel Xeon).", "relaxations with a learned potential, and not DFT (97 atoms): 23 s on one shared H100.", "rev-vdW-DF2 relaxation of a slab, 6 runs (80 to 97 atoms): 58 to 306 s each on 16 vCPUs (AMD EPYC, Intel Xeon).", "rev-vdW-DF2 single point on a slab, with a search for lower electronic states, 3 runs (80 to 97 atoms): 29 to 842 s each on 16 vCPUs (AMD EPYC, Intel Xeon).", "r²SCAN+rVV10 single point on a slab, with a search for lower electronic states, 2 runs (80 to 97 atoms): 193 to 244 s each on 16 vCPUs (AMD EPYC).", "optB88-vdW single point on a slab, with a search for lower electronic states, 2 runs (80 to 97 atoms): 49 to 175 s each on 16 vCPUs (AMD EPYC, Intel Xeon).", "RPBE single point on a slab, with a search for lower electronic states, 2 runs (80 to 97 atoms): 56 to 107 s each on 16 vCPUs (AMD EPYC, Intel Xeon).", "rev-vdW-DF2 force constants of an adsorbate by finite differences in the DFT code, 3 runs (97 atoms): 905 to 1,481 s each on 16 vCPUs (AMD EPYC, Intel Xeon)."]}